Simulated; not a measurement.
{"formula": "Y3ScO6", "space_group": "Cmc2_1", "property": "Seebeck coefficient against doping and temperature", "of": {"carriers": "electrons"}, "method": {"name": "Boltzmann equation at a constant relaxation time, on HSE06's bands with spin–orbit coupling, as our own script fitted them to its levels and r²SCAN's", "program": "The DFT code and BoltzTraP2 26.3.1", "known_error": "In our only tests with gaps over 1 eV in r²SCAN, on three oxides and TiCoSb, whose gaps reach 2.2 eV, it fell short of all 14 measured coefficients, typically by a third."}, "notes": ["BoltzTraP2 interpolated the bands from 117 k-points that symmetry leaves distinct, and misses further points near the edges by about 2 meV.", "Each mass is that of one parabolic band with as many electrons and the same conductivity or Seebeck coefficient.", "The values without an axis are for grains of all orientations side by side.", "While one sign of carrier conducts, the coefficient depends on how the relaxation time changes with energy, and not on its length. The second set of values has scattering in proportion to the density of states, which in doped crystals missed measurements by more, nearly always falling short, and sometimes had the wrong sign.", "The highest power factor is sought among the dopings of 10¹⁷ to 10²¹ per cm³ that give the coefficient the carriers' own sign, and leave the Fermi level within 0.5 eV of the gap.", "Doping only moves the Fermi level in the static crystal's bands, which is crude at 10²¹ per cm³. Phonon drag and polarons are left out, and whether the crystal can be so doped or so heated isn't calculated.", "The remaining notes are on the crystal's structure and ground state.", "The gap in r²SCAN is typically 20 to 30% too narrow, by our tests."], "caution": "The crystal's structure or ground state is in some doubt; see the notes after the results.", "structure": {"cell": {"a": 8.909, "b": 10.938, "c": 5.533}, "sites": [["Y", "4a", 0, 0.1028, 0], ["Y", "8b", 0.1998, 0.3874, 0.053], ["Sc", "4a", 0, 0.3388, 0.57], ["O", "4a", 0, 0.2775, 0.2254], ["O", "4a", 0, 0.4825, 0.8346], ["O", "8b", 0.1557, 0.2477, 0.7494], ["O", "8b", 0.1608, 0.0147, 0.2743]], "relaxed_in": "r²SCAN", "starting_structure": "a calculated one from the Alexandria database"}, "values": {"net_doping_per_cm3": [1e+18, 1e+19, 1e+20, 1e+21], "seebeck_coefficient_microvolt_per_K": {"300 K": [-675, -477, -280, -96], "600 K": [-736, -538, -340, -142], "900 K": [-766, -568, -369, -170]}, "seebeck_coefficient_with_scattering_by_density_of_states_microvolt_per_K": {"300 K": [-642, -444, -250, -87], "600 K": [-725, -527, -330, -144], "900 K": [-767, -568, -371, -178]}, "seebeck_coefficient_by_axis_microvolt_per_K": {"a": {"300 K": [-690, -492, -293, -95], "600 K": [-732, -534, -335, -130], "900 K": [-756, -557, -358, -156]}, "b": {"300 K": [-651, -453, -256, -73], "600 K": [-710, -511, -313, -116], "900 K": [-740, -541, -343, -144]}, "c": {"300 K": [-687, -489, -292, -106], "600 K": [-751, -552, -354, -157], "900 K": [-780, -582, -383, -183]}}, "conductivity_over_relaxation_time_1e18_per_ohm_m_s": {"300 K": [0.0077, 0.077, 0.77, 7.2], "600 K": [0.007, 0.069, 0.69, 6.5], "900 K": [0.0063, 0.063, 0.63, 5.9]}, "conductivity_over_relaxation_time_by_axis_1e18_per_ohm_m_s": {"a": {"300 K": [0.0039, 0.039, 0.4, 4.1], "600 K": [0.0037, 0.037, 0.37, 3.4], "900 K": [0.0032, 0.032, 0.32, 2.9]}, "b": {"300 K": [0.0078, 0.078, 0.75, 5.7], "600 K": [0.0057, 0.057, 0.56, 4.6], "900 K": [0.0046, 0.046, 0.45, 3.9]}, "c": {"300 K": [0.011, 0.11, 1.1, 12], "600 K": [0.011, 0.11, 1.1, 11], "900 K": [0.011, 0.11, 1.1, 11]}}, "fermi_level_above_the_conduction_band_bottom_eV": {"300 K": [-0.14, -0.08, -0.02, 0.07], "600 K": [-0.33, -0.21, -0.09, 0.06], "900 K": [-0.54, -0.36, -0.18, 0.03]}, "conductivity_mass_in_electron_masses": {"300 K": [3.7, 3.7, 3.7, 3.9], "600 K": [4.1, 4.1, 4.1, 4.4], "900 K": [4.5, 4.5, 4.5, 4.8]}, "seebeck_mass_in_electron_masses": {"300 K": [4.1, 4.1, 4.0, 3.4], "600 K": [3.3, 3.3, 3.2, 2.8], "900 K": [2.8, 2.8, 2.7, 2.5]}, "highest_power_factor_over_relaxation_time_1e10_W_per_m_K2_s": {"300 K": 8.3, "600 K": 14, "900 K": 17}, "doping_at_that_power_factor_per_cm3": {"300 K": 4e+20, "600 K": 7e+20, "900 K": 9e+20}, "seebeck_coefficient_at_that_power_factor_microvolt_per_K": {"300 K": -163, "600 K": -178, "900 K": -183}, "gap_of_these_bands_eV": 5.39}, "ground_state": {"method": "r²SCAN", "program": "dft", "energy_above_hull_meV_per_atom": 66, "magnetic_order": "none"}, "notes_on_the_results": {"notes": ["The bands are r²SCAN's, corrected by a fit to HSE06's own levels at 38 k-points. Near the edges the fit misses a point that is left out of it by about 6 meV, on average.", "The bands have a gap of 5.39 eV, against a gap of 4.30 eV in r²SCAN with spin–orbit coupling.", "Within 0.3 eV of their bottom, the conduction bands have minima at the zone-boundary point k = (0, 1, 0) (one valley). Here k is in the reciprocal axes of the conventional cell. Valleys with a barrier of under 15 meV between them count as one.", "The remaining notes are on the crystal's structure and ground state.", "The crystal lies 66 meV per atom above another structure of this formula, one built by analogy with a form of Ho₃ScO₆, in space group R-3."]}, "run_times": {"this_property": ["r²SCAN+SOC single point with band energies, 4 runs (20 atoms, 36 k-points): from 16 s (bands at 8 k-points) to 73 s (bands at 86 k-points) on 16 vCPUs (AMD EPYC), summing to 2.3 min.", "Gaussian-process model of a hybrid's correction to the bands, 3 runs: 1 to 3 s each on 4 vCPUs (AMD EPYC), summing to 6 s.", "HSE06+SOC single point with band energies, 4 runs (20 atoms, 3×3×3 k-mesh, light settings): from 82 s (bands at 6 k-points) to 91 s (bands at 9 k-points) on 32 vCPUs (AMD EPYC), summing to 5.7 min.", "BoltzTraP2, band interpolation and Boltzmann transport (20 atoms, 34 bands, 117 irreducible k-points): 10 s on 4 vCPUs (AMD EPYC).", "BoltzTraP2, band interpolation and search for valleys (20 atoms, 34 bands, 117 irreducible k-points): 4 s on 4 vCPUs (AMD EPYC).", "Together these used 3.7 vCPU-hours."]}}